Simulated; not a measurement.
{"formula": "MoPt2Si3", "space_group": "Pmc2_1", "property": "orbital make-up of the electronic states", "method": {"name": "r²SCAN, with Löwdin's projections of the states", "program": "our DFT code", "known_error": "In our tests on 61 crystals, our DFT code and VASP agreed within 0.05 eV on a centre and 1 point on a share nine times in ten, but another choice of orbitals often changes a share by 10 to 60% of itself, and typically moves a centre by 0.1 eV, or by 0.3 for an early metal's d and 0.7 for a metal's p."}, "notes": ["Our DFT code projects the states on free atoms' orbitals, made orthogonal by Löwdin's method, and our own script averages over energy, so counts and shares are approximate.", "A shell's centre is the mean energy of the middle 80% of its filled states, over all its element's atoms, and its marks are the means around their 10% and 90% points. Its count includes its share of the bonds, so a formally empty shell has one too.", "Energies are from the Fermi level, and states are counted down to −12 eV, or −17 for Mo 4d and Si 3p. A shell may have gaps between its marks, so its centre is a mean and needn't be a level. Weight in a distant band can pull a mark far out, and the centre too.", "Densities of states are of both spins, and are converged to about 5%, except beside narrow peaks and in dips. Those at the Fermi level are averaged over about 0.1 eV, so beside a steep edge they take in its tail.", "The rest of the states lies in shells that aren't named, such as most elements' outer s, or in no orbital, as between the atoms. Most metals' empty p shells aren't projected on, so their neighbours' counts and shares take in part of that weight.", "These states are calculated without spin–orbit coupling, which would split Pt 5d."], "structure": {"cell": {"a": 3.486, "b": 9.205, "c": 5.501}, "sites": [["Mo", "2a", 0, 0.1051, 0], ["Pt", "2a", 0, 0.2148, 0.4988], ["Pt", "2b", 0.5, 0.4705, 0.5001], ["Si", "2a", 0, 0.3729, 0.1553], ["Si", "2b", 0.5, 0.0649, 0.3277], ["Si", "2b", 0.5, 0.2783, 0.816]], "relaxed_in": "r²SCAN", "starting_structure": "a measured one from the Crystallography Open Database"}, "values": {"filled_shells": {"Mo 4d": {"electrons_per_atom": 5.6, "centre_eV": -3.06, "lower_mark_eV": -7.0, "upper_mark_eV": -1.1}, "Pt 5d": {"electrons_per_atom": 8.9, "centre_eV": -4.75, "lower_mark_eV": -7.3, "upper_mark_eV": -2.3}, "Si 3p": {"electrons_per_atom": 2.7, "centre_eV": -4.68, "lower_mark_eV": -8.7, "upper_mark_eV": -1.5}}, "states_at_the_fermi_level_per_eV_per_atom": 0.18, "mean_states_per_eV_per_atom_in_ranges_from_the_fermi_level": {"−1.5 to 0 eV": 0.3, "−0.3 to 0 eV": 0.18, "0 to 0.3 eV": 0.21, "0 to 1.5 eV": 0.32}, "shares_at_the_fermi_level_percent": {"Mo 4d": 37, "Si 3p": 29, "Pt 5d": 21, "the rest": 13}, "states_at_the_fermi_level_per_eV_per_atom_of_its_element": {"Mo 4d": 0.4, "Pt 5d": 0.11, "Si 3p": 0.11}}, "ground_state": {"method": "r²SCAN", "program": "our DFT code", "energy_above_hull_meV_per_atom": 0, "magnetic_order": "none"}, "notes_on_the_results": {"notes": ["Within 1.5 eV of the Fermi level the density of states, per eV and atom and averaged over about 0.1 eV, is highest (0.69) at −1.45 eV. Within 1.5 eV of the Fermi level it is lowest (0.17) at −0.30 eV."]}, "run_times": {"this_property": ["Our DFT code, r²SCAN single point with density of states (12 atoms, 280 k-points, 1,596-point k-mesh for the density of states): 36 s on 16 vCPUs (AMD EPYC)."]}}